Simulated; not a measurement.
{"film": "amorphous In–Ga–Zn oxide (In:Ga:Zn = 2:2:1)", "defect": "one added H", "method": "Plane-wave PAW DFT in VASP 6.6.1, with the potentials In_d, Ga_d_GW, Zn, O and H, at 450 eV, in a periodic amorphous cell of about 72 metal atoms, made self-consistent at the one k-point (¼, ¼, ¼). Each run begins with a rough one in PBEsol, which in a charged cell gives a BRMIX warning, as it starts from neutral atoms. Every run is a single point at a structure that r²SCAN relaxed in our DFT code, in a cell that a learned potential had quenched. A defect's structure is a minimum from a search about one site. It needn't be the lowest there, nor its charge the stable one. The cell has one defect for about 100 O, and a uniform background cancels any charge. Its O are matched to the perfect film's by the least movement, which also names any vacant site, and a distance from the defect is from the nearest of that site and its H. r²SCAN and LAK are meta-GGAs, and HSE06 is a screened hybrid. A quadrupole coupling, as NMR sees it, is C_Q = eQV_zz/h, where V_zz is the largest principal value in size of the electric field gradient at the nucleus, with the atoms at rest and no spin. η is that tensor's asymmetry, from 0 to 1, and near 1 the sign of C_Q means little. Q is 2.85783 for ²H, −25.58 for ¹⁷O, 772 for ¹¹⁵In, 107 for ⁷¹Ga and 122 for ⁶⁷Zn, in mb (Pyykkö, Mol. Phys. 116, 1328, 2018), the last good to 8%. The cores are frozen, so their polarisation is left out. The atoms described are any H, any hydroxyl's O, the nearest metal to any H on metal and, where electrons are trapped, the nearby metal or pair of metals whose spheres gain most s electrons in r²SCAN. Beside an H, those must also match the metals that hold the electrons in our DFT code. If that leaves no O or no metal, the most changed one is added, which is that within 4 Å whose 1s level the defect moves most, up or down. In, Ga and Zn count as bonded to O within 2.65, 2.35 and 2.5 Å, and to H within 2.45, 2.2 and 2.25, and H to O within 1.3.", "film's_making": "The film is modelled by 8 cubic, periodic and stoichiometric cells of 168 atoms, with no surface and no hydrogen of their own. A learned potential cooled each from a melt, at 10 K/ps from 1,900 to 700 K, at no pressure. r²SCAN relaxed the cells to zero pressure, though a cube keeps a shear stress of about 1 GPa, and aged them: it put a vacancy (neutral, and +2) or a proton at each O, or a hydride beside each metal atom, relaxed, undid that and relaxed again, and kept any form that was over 0.04 eV lower with no O–O or metal–metal bond. A wider search can still find lower ones. A sputtered or ALD film isn't made so, and its structure may differ.", "known_errors": "Against PySCF's r²SCAN with all electrons in 11 small molecules, the gradients at In, Ga and Zn were on average 10 to 12% too small with the usual potentials, and 2 to 4% with semicore ones, which free the next s and p shells. With either they were about 4% too small at O, and 3% too large at H. In four cells of amorphous InGaZnO₄, semicore potentials raised In's by 10%, Ga's by 9% and Zn's by 4%. No value here is corrected for that. In five defects' cells with the usual potentials, a cutoff of 600 eV or four k-points moved an element's in r²SCAN by under 1% on average. No larger cell was tried, and no second code has repeated a film.", "lab_check": "Against seven measured couplings of Zn, Ga and O in crystalline oxides and hydroxides, r²SCAN's median miss was 20%, which misses our bar of 15%, LAK's 20% and HSE06's 18%. r²SCAN's were 20 to 26% too small at three Ga, 43% at the one Zn, and up to 17% too large at three O. With semicore potentials, which we tried afterwards, its median miss was 18%. We found none at In or H, or in a film.", "series": "Quadrupole couplings: added H atoms in amorphous In–Ga–Zn oxide (In:Ga:Zn = 2:2:1)", "cell": {"name": "cell 1, site 90", "atoms_with_no_defect": "In28 Ga28 Zn14 O98", "side_Å": 12.92, "film's_density_g/cm³": 5.88}, "charge": "−1", "hydrogen_is": "H on metal", "atoms_within_4_Å_of_the_defect_or_described_below,_by_their_numbers_in_this_cell,_xyz_in_Å": "H 168: 0.00 0.00 0.00; Ga 49: -1.34 -1.22 0.12; In 11: 0.06 1.09 1.50; O 127: 0.91 -0.36 -1.97; O 90: -1.59 -0.43 1.75; O 163: -2.07 -0.18 -1.43; O 83: 0.01 -2.54 0.11; O 125: -1.22 2.38 0.30; Ga 30: -1.94 1.70 -1.21; O 167: 1.03 -0.52 2.68; O 72: 2.14 1.73 1.16; In 3: 2.44 -1.51 -1.10; O 71: 2.76 -1.53 0.87; In 10: -0.81 -0.73 -3.12; In 21: 1.28 -2.64 1.91; In 15: 3.06 0.12 2.11; O 101: -3.00 -2.22 -0.10; Ga 45: 1.95 0.49 -3.21; O 160: -0.06 2.45 3.07; O 156: -1.45 2.33 -2.84", "about_this_form": ["This form came from a search for H on metal, which usually isn't the lowest at this charge: in r²SCAN a hydroxyl beside a metal–metal bond is often lower."], "nuclei": [{"nucleus": "²H of atom 168", "is": "an H on metal", "neighbours_(and_how_many_O_each_metal_has)": "Ga at 1.82 Å (4 O), In at 1.86 Å (5 O); nearest O at 2.20 and 2.41 Å", "C_Q_MHz": {"r²SCAN": 0.042, "LAK": 0.044, "HSE06": 0.044}, "η": {"r²SCAN": 0.52, "LAK": 0.5, "HSE06": 0.51}}, {"nucleus": "¹⁷O of atom 90", "is": "the most changed O within 4 Å", "neighbours_(and_how_many_O_each_metal_has)": "Ga at 1.83 Å (4 O), In at 2.03 Å (5 O), In at 2.26 Å (5 O)", "from_the_defect_Å": 2.41, "in_the_perfect_film": "Ga at 1.82 Å (4 O), In at 2.13 Å (5 O), In at 2.18 Å (5 O)", "moved_from_there_Å": 0.33, "in_the_perfect_film_in_r²SCAN": {"C_Q_MHz": 6.09, "η": 0.21}, "C_Q_MHz": {"r²SCAN": 4.52, "LAK": 4.12, "HSE06": 4.77}, "η": {"r²SCAN": 0.62, "LAK": 0.64, "HSE06": 0.61}}, {"nucleus": "⁷¹Ga of atom 49", "is": "the nearest metal to an H on metal", "neighbours": "O at 1.83, 1.89, 1.95 and 2.01 Å; H at 1.82 Å; nearest metal In at 3.03 Å", "from_the_defect_Å": 1.82, "in_the_perfect_film": "O at 1.82, 1.85, 1.87 and 1.94 Å; nearest metal Ga at 3.07 Å", "moved_from_there_Å": 0.3, "in_the_perfect_film_in_r²SCAN": {"C_Q_MHz": 20.3, "η": 0.18}, "C_Q_MHz": {"r²SCAN": 10.8, "LAK": 10.8, "HSE06": 11.3}, "η": {"r²SCAN": 0.73, "LAK": 0.73, "HSE06": 0.74}}], "other_atoms_within_4_Å": {"columns": "the atom (and its neighbours), its distance from the defect in Å, C_Q in MHz in the perfect film in r²SCAN, the same here in r²SCAN, LAK and HSE06, and η here in r²SCAN", "rows": ["In 11 (5 O and 1 H, was 5 O) 1.86 161 -230 -232 -242 0.58", "O 127 (In2Ga) 2.20 2.76 4.36 4.11 4.59 0.52", "O 163 (In2Ga2) 2.52 -1.82 1.37 1.35 1.43 0.96", "O 83 (In2Ga) 2.55 4.90 5.27 4.97 5.50 0.32", "O 125 (InGaZn) 2.69 6.14 5.36 4.83 5.60 0.25", "Ga 30 (4 O) 2.84 -16.2 -18.9 -18.9 -19.9 0.19", "O 167 (In3Zn) 2.92 -2.59 -2.73 -2.58 -2.83 0.94", "O 72 (In2Ga) 2.99 5.11 4.87 4.46 5.15 0.59", "In 3 (5 O) 3.07 227 -202 -200 -211 0.78", "O 71 (In3) 3.28 4.46 4.36 4.05 4.59 0.60", "In 10 (5 O) 3.30 296 251 248 265 0.50", "In 21 (6 O) 3.50 -222 -185 -183 -194 0.35", "In 15 (6 O) 3.72 -166 -184 -182 -195 0.78", "O 101 (InGa2) 3.74 5.54 5.58 5.23 5.80 0.20", "Ga 45 (4 O, was 5 O) 3.79 -18.2 20.2 20.4 20.9 0.81", "O 160 (In3) 3.93 5.08 5.25 4.77 5.59 0.32", "O 156 (InGaZn) 3.95 4.36 4.22 3.85 4.48 0.62"]}, "run_times": ["r²SCAN ground state, with core levels and field gradients, in VASP, 2 runs (168 to 169 atoms): 636 to 822 s each on 16 vCPUs (Intel Xeon).", "LAK ground state, with core levels and field gradients, in VASP (169 atoms): 825 s on 16 vCPUs (AMD EPYC).", "HSE06 ground state, with core levels and field gradients, in VASP (169 atoms): 4,042 s on 16 vCPUs (AMD EPYC)."]}